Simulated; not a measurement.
{"formula": "ScHfPdPt", "space_group": "F-43m", "property": "Bader charges", "method": {"name": "r²SCAN, with Bader's analysis of the density", "program": "our DFT code", "known_error": "In our tests on over 100 crystals, our DFT code's and VASP's mean charges of an element differed by 0.01 e in the median, and by about 0.3 e at most, in perchlorates, where our DFT code's match a calculation with all the electrons."}, "notes": ["A Bader charge is not an oxidation state: in a salt it's usually smaller, and in an alloy it also counts how the atoms share the space.", "Our own script averages the atoms' charges, and gives any maximum of the density on a bond between two like atoms of a non-metal or metalloid to those atoms.", "Electrons between the atoms, as in an electride, count as an atom's unless the density has a maximum there.", "The values leave out spin–orbit coupling."], "values": {"mean_charges_e": {"Sc": 1.64, "Hf": 1.73, "Pd": -1.33, "Pt": -2.04}, "mean_basin_volumes_Å3": {"Sc": 10.3, "Hf": 13.8, "Pd": 21.8, "Pt": 26.0}}, "structure": {"cell": {"a": 6.599}, "sites": [["Sc", "4a", 0, 0, 0], ["Hf", "4b", 0.5, 0.5, 0.5], ["Pd", "4c", 0.25, 0.25, 0.25], ["Pt", "4d", 0.75, 0.75, 0.75]], "relaxed_in": "r²SCAN", "starting_structure": "a calculated one from the Alexandria database"}, "ground_state": {"method": "r²SCAN", "program": "our DFT code", "energy_above_hull_meV_per_atom": 85, "magnetic_order": "none"}, "run_times": {"this_property": ["Our DFT code, r²SCAN single point with Bader charges (4 atoms, 14×14×14 k-mesh): 22 s on 4 vCPUs (AMD EPYC)."]}}